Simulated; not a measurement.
{"formula": "Zn2SeS", "space_group": "P-4m2", "property": "point defect", "of": {"defect": "S vacancy"}, "method": {"name": "r²SCAN supercell at one k-point, searched from several starting structures in PBEsol, corrected for its size, and set against HSE06's band edges", "program": "VASP 6.6.1, with our DFT code for the band edges and the permittivity, and pydefect 0.10.1 for the correction", "known_error": "Seven anion vacancies' levels were 0.6 eV from measured ones on average; formation energies were 0.5 eV off for Schottky and Frenkel pairs, nearly all in halides, and a like calculation of neutral oxygen vacancies was 0.8 eV off."}, "notes": ["The remaining notes are on the crystal's structure and ground state.", "The gap in r²SCAN is typically 20 to 30% too narrow, by our tests."], "caution": "Some of these results are doubtful; see the notes after them.", "values": {"host_band_gap_eV": 2.76, "stable_charges": [2, 0, -2], "further_charges_may_be_stable": true, "transition_levels": [{"charges": "+2/0", "above_valence_band_eV": 1.48, "below_conduction_band_eV": 1.28}, {"charges": "0/-2", "above_valence_band_eV": 2.45, "below_conduction_band_eV": 0.31}], "formation_energy_with_fermi_level_at_valence_band_top_eV": {"+2": -0.85, "+1": 1.09, "0": 2.11, "-1": 4.62, "-2": 7.01}, "formation_energy_with_fermi_level_in_mid_gap_eV": 1.91, "growth_for_these_energies": {"favours_the_defect": "most", "chemical_potentials_from_elements_at_0_K_eV": {"S": -1.96}, "in_equilibrium_with": ["the phases into which the crystal would decompose, in its place", "elemental Zn", "solid ZnS from the Materials Project"]}, "opposite_growth": {"chemical_potentials_from_elements_at_0_K_eV": {"S": -0.26}, "in_equilibrium_with": ["the phases into which the crystal would decompose, in its place", "elemental Se", "solid ZnS from the Materials Project", "solid ZnSe from the Materials Project"], "adds_to_formation_energy_eV": 1.7}, "capture_of_a_carrier": {"charge_before": 1, "captures": "electron", "zero_phonon_line_eV": 1.73, "relaxation_energy_eV": 1.24, "mean_phonon_energy_meV": 12, "huang_rhys_factor": 106.5, "classical_barrier_to_nonradiative_capture_eV": 0.05, "emission_peak_if_radiative_eV": null, "emission_width_at_300_K_eV": null}}, "structure": {"cell": {"a": 3.909, "c": 5.527}, "sites": [["Zn", "2g", 0, 0.5, 0.2629], ["Se", "1a", 0, 0, 0], ["S", "1c", 0.5, 0.5, 0.5]], "relaxed_in": "r²SCAN", "starting_structure": "a calculated one from the Materials Project"}, "ground_state": {"method": "r²SCAN", "program": "our DFT code", "energy_above_hull_meV_per_atom": 10, "magnetic_order": "none"}, "notes_on_the_results": {"notes": ["Charges from +2 to −4 were calculated, in a supercell of 48 atoms whose images lie 10.3 Å apart. There, at one mean-value k-point, away from Γ, VASP relaxed 19 defect structures with PBEsol, and then, with r²SCAN, the best at each charge that the defect held. A relaxation stops, often at its first step in the second functional, once it is predicted to gain under 4 meV more in the first or 8 meV in the second, and that gain is counted. One that runs out of steps may have up to 50 meV left. The size correction (after Kumagai and Oba) uses a static permittivity of 9.0.", "Aligned by the mean electrostatic potential, HSE06's valence-band top lies 0.38 eV below r²SCAN's, and its conduction-band bottom 0.21 eV above r²SCAN's, whose gap is 2.16 eV with the supercell's settings. Unless it is said below, a deep level stays put while those edges move, so its depth changes by that edge's shift.", "The level (+2/0) takes more than one electron at once (negative U), and there the charge +1 lies 0.46 eV higher. The level (0/−2) takes more than one electron at once, but there the charge −1 lies 0.05 eV higher, so near that a negative U isn't shown.", "At a charge of +2, its 4 nearest Zn (at first 2.35 Å away) move about 0.65 Å outwards. At a charge of 0, its 4 nearest Zn (at first 2.35 Å away) move by up to 0.5 Å outwards and 0.6 Å inwards. At a charge of −2, its 4 nearest Zn (at first 2.35 Å away) move by 0.3 to 0.6 Å inwards.", "These energies put the crystal 10 meV per atom above its competing phases of other formulas, which is within the functional's error, so it is taken as level with them, which narrows the chemical potentials' range or fixes them.", "At a charge of +1 the defect can capture an electron from the conduction-band bottom, which frees 1.73 eV. The atoms then move, by 11.7 amu^½ Å in mass-weighted distance, and give 1.24 eV to phonons, so the emission peaks at 0.49 eV. Of that relaxation, 0.11 eV is the correction for the cell's size, mostly for the ions' polarisation beyond it. The motion and its forces are only those within the cell. By the forces that set off that motion, the phonons' mean energy is 12 meV, and so the Huang–Rhys factor is 106. That makes the band 0.28 eV wide at half its height in the cold, and 0.60 eV at 300 K. The two states' parabolas cross 0.05 eV up, which is the classical barrier to capture without light. Any error in HSE06's gap passes into these energies. This capture is at the level (+1/0), 1.03 eV above the valence-band top and 1.73 eV below the conduction-band bottom. That isn't among the levels above, since the state at a charge of +1 misses being stable by 0.46 eV where it comes nearest. In that state, with one unpaired electron and 41% of the atoms' spin on three Zn, its 4 nearest Zn (at first 2.35 Å away) move by 0.1 to 0.3 Å outwards. Stiff modes rule the phonons' mean energy, so the Huang–Rhys factor is a lower bound. By these energies so much of what the capture frees goes to phonons that it would hardly give light, so its peak and width are only for information. In our tests in GaN, this method's emission peaks were 0.15 to 0.9 eV too low.", "With the Fermi level at the valence-band top, the formation energy is 10.81 eV at a charge of −3 and 14.68 eV at −4. By these runs those charges are never stable, and in a larger cell the defect may not keep them.", "With the Fermi level less than 0.42 eV above the valence-band top its energy is below zero, so it would form until it had pushed the Fermi level back.", "HSE06 often makes so wide a gap too narrow, by a few tenths of an eV or, in the widest, by over 2 eV, so levels may lie further from one edge or both than is given, and one just inside the true gap may be missed. The edges' error also passes into the formation energies of charged states, and of those with a shallow or localised carrier."]}, "run_times": {"this_property": ["Our DFT code, r²SCAN single point (4 atoms, 96 k-points): 10 s on 4 vCPUs (AMD EPYC 7R43).", "Our DFT code, HSE06 single point (4 atoms, 108 k-points): 9 s on 16 vCPUs (Intel Xeon).", "Our DFT code, r²SCAN single point with band energies (4 atoms, 216 k-points, bands at 4 k-points): 4 s on 4 vCPUs (AMD EPYC 9R45).", "Our DFT code, r²SCAN DFPT Γ-point phonons, permittivity and Born charges with their ground state (4 atoms, 245 k-points, further k-points of its own for the field's response): 20 s on 4 vCPUs (AMD EPYC 9R45).", "pydefect, finite-size charge corrections, 23 runs: 1 to 3 s each on 4 vCPUs, summing to 48 s.", "Its runs, timed or not, include those on the perfect crystal, and any on an element, but not those behind its hull of competing phases."]}}